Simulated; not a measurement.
{"series": "Capture at the levels of Mo_In–F_i in bixbyite In₂O₃", "what_changes": "the charge", "about": "These values are gathered from the members' own records, and the series may have further members that aren't given here. A pair of members is compared in the methods that have both. The methods disagree on it if two put it in opposite orders, each by more than any stated margin, and it's otherwise too close to tell if one is within that margin. Signs are counted likewise. A percentage is null where the mean size is within the margin. Agreement between methods doesn't show that they're right.", "quantities": [{"quantity": "the level above the valence band, in eV", "methods_and_checks": ["DFT, in supercells of 120 to 224 sites, with the screened hybrid HSE06, r²SCAN with 1/ε∞ of exact exchange (DD-r²SCAN), the middle-range hybrid HISS and plain r²SCAN. Each has its own band edges and its own curves, along the line between the two charges' minima. A small v is a vacancy. HSE06's levels passed their lab check, missing 55 measured ones, mostly in Si, Ge and GaN, by 0.13 eV on average (10% of the gap), while HISS's and r²SCAN's failed it. HSE06's differences within a host missed by 0.14 eV, nearly their own mean size, its only three in oxides were about 0.4 eV too shallow, and no gate oxide or silicon nitride was checked."], "members": [{"member": "(+2/+1)", "note": "It lies on site 2 of In's 2 kinds (6 O at a mean 2.19 Å in the crystal). Its own record has further notes.", "HSE06": 1.79, "DD-r²SCAN": 2.1, "HISS": 1.98, "r²SCAN": 1.26}, {"member": "(+1/0)", "note": "It lies on site 2 of In's 2 kinds (6 O at a mean 2.19 Å in the crystal). It's outside the gap in r²SCAN.", "HSE06": 2.55, "DD-r²SCAN": 2.85, "HISS": 2.78, "r²SCAN": 1.97}], "agreement": {"margin": 0.03, "all methods": {"on_each_member's_sign": {"disagree": 0}, "on_each_pair's_order": {"disagree": 0}}, "DD-r²SCAN against HSE06": {"on_each_member's_sign": {"disagree": 0}, "on_each_pair's_order": {"disagree": 0}, "mean_difference": 0.305, "mean_absolute_difference_as_percent_of_the_mean_size": 14.1, "mean_absolute_difference_in_changes_between_members_as_percent_of_their_mean_size": 1.3}, "HISS against HSE06": {"on_each_member's_sign": {"disagree": 0}, "on_each_pair's_order": {"disagree": 0}, "mean_difference": 0.21, "mean_absolute_difference_as_percent_of_the_mean_size": 9.7, "mean_absolute_difference_in_changes_between_members_as_percent_of_their_mean_size": 5.3}, "r²SCAN against HSE06": {"on_each_member's_sign": {"disagree": 0}, "on_each_pair's_order": {"disagree": 0}, "mean_difference": -0.555, "mean_absolute_difference_as_percent_of_the_mean_size": 25.6, "mean_absolute_difference_in_changes_between_members_as_percent_of_their_mean_size": 6.6}}}, {"quantity": "the mean of the two charges' relaxation energies, in eV", "methods_and_checks": ["DFT, in supercells of 120 to 224 sites, with the screened hybrid HSE06, r²SCAN with 1/ε∞ of exact exchange (DD-r²SCAN), the middle-range hybrid HISS and plain r²SCAN. Each has its own band edges and its own curves, along the line between the two charges' minima. A small v is a vacancy. These missed their lab check: 20 in HSE06, mostly in GaN, were too large by 0.17 eV on average (53% of their mean), as an offset and not a factor, though changes within a host were good to 28%."], "members": [{"member": "(+2/+1)", "note": "It lies on site 2 of In's 2 kinds (6 O at a mean 2.19 Å in the crystal). Its own record has further notes. r²SCAN's rests on an extended curve.", "HSE06": 0.96, "DD-r²SCAN": 1.01, "HISS": 1.1, "r²SCAN": 0.79}, {"member": "(+1/0)", "note": "It lies on site 2 of In's 2 kinds (6 O at a mean 2.19 Å in the crystal). HSE06's and r²SCAN's rest on an extended curve.", "HSE06": 0.97, "DD-r²SCAN": 1.03, "HISS": 1.08}]}, {"quantity": "the classical barrier to capturing an electron, in eV, where the level is in the gap and the curves give one under 2.5", "methods_and_checks": ["DFT, in supercells of 120 to 224 sites, with the screened hybrid HSE06, r²SCAN with 1/ε∞ of exact exchange (DD-r²SCAN), the middle-range hybrid HISS and plain r²SCAN. Each has its own band edges and its own curves, along the line between the two charges' minima. A small v is a vacancy. These missed their lab check: half of 16 in HSE06 were 0.12 to 2.3 eV where the measured activation energy is under 0.09, so a high one doesn't show that the real capture is slow."], "members": [{"member": "(+2/+1)", "note": "It lies on site 2 of In's 2 kinds (6 O at a mean 2.19 Å in the crystal). Its own record has further notes. DD-r²SCAN's rests on an extended curve.", "HSE06": 0.01, "DD-r²SCAN": 0.03, "HISS": 0.04, "r²SCAN": 0.05}, {"member": "(+1/0)", "note": "It lies on site 2 of In's 2 kinds (6 O at a mean 2.19 Å in the crystal).", "DD-r²SCAN": 0.03, "HISS": 0.03}]}, {"quantity": "the classical barrier to capturing a hole, in eV, where the level is in the gap and the curves give one under 2.5", "methods_and_checks": ["DFT, in supercells of 120 to 224 sites, with the screened hybrid HSE06, r²SCAN with 1/ε∞ of exact exchange (DD-r²SCAN), the middle-range hybrid HISS and plain r²SCAN. Each has its own band edges and its own curves, along the line between the two charges' minima. A small v is a vacancy. These missed their lab check: half of 16 in HSE06 were 0.12 to 2.3 eV where the measured activation energy is under 0.09, so a high one doesn't show that the real capture is slow."], "members": [{"member": "(+2/+1)", "note": "It lies on site 2 of In's 2 kinds (6 O at a mean 2.19 Å in the crystal). Its own record has further notes."}, {"member": "(+1/0)", "note": "It lies on site 2 of In's 2 kinds (6 O at a mean 2.19 Å in the crystal). HSE06's, DD-r²SCAN's and HISS's rest on an extended curve."}]}]}